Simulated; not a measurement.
{"material": "amorphous La₀.₉Hf₀.₁O₁.₅₅ on InAlAs₂", "family": "amorphous insulators on silicon, germanium and other cubic channels", "design": {"channel": "InAlAs2", "host": "La", "guest": "Hf", "share": 0.1, "nitrogen": 0}, "what": "one cell of amorphous La₀.₉Hf₀.₁O₁.₅₅", "formula": "Hf4La32O56", "method": "Quenched from the melt with the learned potential PET-MAD, which also gave the vibrations, and relaxed with its cell in r²SCAN (our DFT code). The gap with vibrations is from one snapshot, so its difference from the gap at rest is noisy. A gap is at Γ. It passes over one filled level for every 20 anions, and up to as many empty ones that are spread over fewer than ten atoms. The optical permittivity is from r²SCAN in VASP.", "check_against_measurements": {"summary": "This method failed its check, against internal photoemission from one group on 12 channels and photoemission from seven groups on silicon. Between channels, a change in the insulator's conduction edge over the channel's valence edge was 0.68 eV off (root mean square), where 0.5 was allowed and predicting no change gives 0.70. A change of insulator was 0.69 eV off for electrons, against 0.64, and 0.87 for holes, against 0.92. Without silica, both were about twice as far off as predicting no change. Against internal photoemission, the conduction edges of insulators other than silica lay 0.5 eV too low on silicon, on average, and 0.5 eV too high on germanium. Barriers for holes were 0.7 eV too high on average, and Al₂O₃'s and HfO₂'s on silicon 0.9 to 2.3 eV too high. Nine of the alloy channels weren't compared, SiGe among them. The channel's gap, which the barrier for electrons subtracts, is unchecked, as are the density, the permittivity and the bonds.", "properties": {}}, "caveats": ["By our own rule, a cell is partly crystallised if its cations' strongest Bragg peak is over half a perfect crystal's. Glassy ones have 0.15 to 0.4 of it, and some lie between.", "The hybrid's gaps of these glasses can miss those of real films by about 2 eV either way. Silica's is 9.9 eV against a measured 8.9 (Afanas'ev and Stesmans, 2000)."], "quench_ps": 14.1, "partly_crystallised": false, "density_g_cm3": 6.274, "optical_permittivity_zz": 4.111, "gap_ev": {"r2scan": 3.623, "hse06": 4.635, "dielectric_dependent_pbe0": 5.318, "dielectric_dependent_pbe0_with_vibrations": 4.489}, "cations": {"Hf": {"anions_around": 6.0, "median_bond_angstrom": 2.095}, "La": {"anions_around": 6.25, "median_bond_angstrom": 2.443}}, "largest_force_left_ev_angstrom": 0.041, "structure_from_learned_potential": {"lattice_angstrom": [[11.667, 0.0, 0.0], [0.0, 11.667, 0.0], [0.0, 0.0, 11.667]], "sites_fractional": [["O", 0.567, 0.1244, 0.6597], ["La", 0.9326, 0.3352, 0.5523], ["O", 0.5851, 0.883, 0.6472], ["O", 0.7521, 0.7042, 0.7132], ["O", 0.042, 0.8864, 0.2147], ["O", 0.8409, 0.492, 0.1432], ["O", 0.6538, 0.684, 0.147], ["La", 0.0667, 0.6461, 0.3944], ["La", 0.7566, 0.1761, 0.3414], ["La", 0.2047, 0.7804, 0.6287], ["O", 0.1656, 0.3797, 0.8806], ["O", 0.6138, 0.0291, 0.4233], ["La", 0.1043, 0.562, 0.825], ["Hf", 0.4615, 0.3924, 0.2729], ["O", 0.3903, 0.7279, 0.1035], ["O", 0.527, 0.6359, 0.6226], ["O", 0.3068, 0.165, 0.9079], ["La", 0.4532, 0.0542, 0.0155], ["O", 0.442, 0.9295, 0.8499], ["La", 0.2348, 0.2421, 0.7346], ["La", 0.727, 0.5626, 0.2974], ["O", 0.562, 0.2711, 0.3607], ["O", 0.7672, 0.0089, 0.749], ["O", 0.9895, 0.0728, 0.9996], ["O", 0.7717, 0.9754, 0.2306], ["La", 0.1395, 0.0643, 0.4969], ["O", 0.118, 0.2545, 0.5578], ["O", 0.506, 0.6839, 0.9108], ["La", 0.6235, 0.8339, 0.8637], ["O", 0.6332, 0.3832, 0.7095], ["La", 0.238, 0.3994, 0.4762], ["La", 0.7066, 0.2017, 0.7842], ["La", 0.4587, 0.525, 0.7829], ["O", 0.2881, 0.6447, 0.7751], ["O", 0.2857, 0.3898, 0.2649], ["O", 0.8214, 0.3688, 0.3787], ["La", 0.7038, 0.3406, 0.0584], ["O", 0.0488, 0.4461, 0.4236], ["Hf", 0.5261, 0.5919, 0.0704], ["O", 0.9301, 0.5894, 0.9117], ["O", 0.6253, 0.4977, 0.9495], ["Hf", 0.693, 0.02, 0.5798], ["O", 0.3873, 0.4861, 0.0174], ["O", 0.6207, 0.7176, 0.4092], ["La", 0.9977, 0.2741, 0.9377], ["O", 0.2246, 0.5981, 0.5238], ["La", 0.135, 0.0029, 0.8773], ["O", 0.6109, 0.9259, 0.04], ["O", 0.4373, 0.2357, 0.1625], ["O", 0.9489, 0.4674, 0.6934], ["O", 0.8471, 0.2174, 0.1577], ["La", 0.7925, 0.021, 0.0363], ["La", 0.6047, 0.8581, 0.2331], ["O", 0.4377, 0.4467, 0.4395], ["O", 0.3552, 0.8482, 0.5207], ["O", 0.1485, 0.6628, 0.0013], ["O", 0.0566, 0.1693, 0.7901], ["La", 0.947, 0.6771, 0.0818], ["La", 0.9755, 0.3876, 0.239], ["O", 0.8273, 0.8487, 0.9289], ["O", 0.1017, 0.274, 0.1157], ["La", 0.3189, 0.7724, 0.9286], ["O", 0.5984, 0.4479, 0.1786], ["La", 0.7809, 0.5161, 0.8029], ["O", 0.2157, 0.0059, 0.6824], ["La", 0.8932, 0.8494, 0.7422], ["La", 0.2527, 0.877, 0.2161], ["O", 0.2559, 0.9481, 0.0301], ["La", 0.0474, 0.0913, 0.1938], ["O", 0.4401, 0.9678, 0.2113], ["La", 0.901, 0.8868, 0.3676], ["La", 0.4259, 0.1136, 0.3405], ["O", 0.0595, 0.5679, 0.2084], ["O", 0.3604, 0.3838, 0.667], ["La", 0.2867, 0.3112, 0.0467], ["O", 0.4462, 0.5697, 0.2478], ["O", 0.7871, 0.8743, 0.5442], ["O", 0.7791, 0.1705, 0.5543], ["O", 0.0577, 0.8433, 0.5028], ["O", 0.643, 0.1584, 0.9675], ["La", 0.413, 0.994, 0.6513], ["O", 0.9641, 0.095, 0.3784], ["O", 0.8766, 0.6938, 0.3176], ["O", 0.2413, 0.7031, 0.3126], ["La", 0.2535, 0.5768, 0.1563], ["La", 0.5224, 0.307, 0.5633], ["Hf", 0.6503, 0.7448, 0.5782], ["O", 0.8163, 0.3318, 0.8887], ["O", 0.3514, 0.163, 0.5259], ["O", 0.0849, 0.8191, 0.7913], ["O", 0.2208, 0.0597, 0.3136], ["La", 0.408, 0.6554, 0.434]]}, "structure_after_r2scan": {"lattice_angstrom": [[11.838, 0.008, -0.216], [0.008, 11.691, 0.044], [-0.216, 0.044, 11.584]], "sites_fractional": [["O", 0.575, 0.1222, 0.6589], ["La", 0.9423, 0.3291, 0.5573], ["O", 0.5838, 0.8798, 0.6462], ["O", 0.7415, 0.6943, 0.72], ["O", 0.038, 0.8855, 0.2081], ["O", 0.8372, 0.4953, 0.1384], ["O", 0.6473, 0.6857, 0.147], ["La", 0.0729, 0.6472, 0.3865], ["La", 0.7565, 0.1758, 0.3482], ["La", 0.2073, 0.7852, 0.6246], ["O", 0.1665, 0.3841, 0.8832], ["O", 0.6155, 0.0271, 0.4268], ["La", 0.1016, 0.5691, 0.8277], ["Hf", 0.4636, 0.3943, 0.2739], ["O", 0.387, 0.7266, 0.1004], ["O", 0.52, 0.6393, 0.6203], ["O", 0.3032, 0.1669, 0.9123], ["La", 0.4538, 0.0575, 0.0137], ["O", 0.4438, 0.9308, 0.8483], ["La", 0.2366, 0.2487, 0.7383], ["La", 0.7304, 0.5667, 0.2932], ["O", 0.5641, 0.2718, 0.3643], ["O", 0.7632, 0.9942, 0.7631], ["O", 0.9838, 0.0773, 0.9896], ["O", 0.7704, 0.9765, 0.236], ["La", 0.1496, 0.0658, 0.491], ["O", 0.1276, 0.2554, 0.5539], ["O", 0.4999, 0.6867, 0.9106], ["La", 0.6193, 0.8343, 0.8689], ["O", 0.6496, 0.3755, 0.7045], ["La", 0.242, 0.4009, 0.4719], ["La", 0.7163, 0.1953, 0.7847], ["La", 0.4528, 0.5318, 0.78], ["O", 0.2821, 0.644, 0.7753], ["O", 0.2898, 0.3878, 0.2633], ["O", 0.8245, 0.3656, 0.382], ["La", 0.6954, 0.3384, 0.0596], ["O", 0.0496, 0.4479, 0.4263], ["Hf", 0.5209, 0.5915, 0.07], ["O", 0.9253, 0.6279, 0.8896], ["O", 0.6166, 0.4981, 0.9449], ["Hf", 0.6978, 0.0117, 0.5852], ["O", 0.3854, 0.4825, 0.022], ["O", 0.6203, 0.7138, 0.4091], ["La", 0.9983, 0.2777, 0.9276], ["O", 0.2306, 0.6, 0.5199], ["La", 0.1296, 0.0066, 0.8694], ["O", 0.6099, 0.9298, 0.0423], ["O", 0.4401, 0.2355, 0.1618], ["O", 0.9484, 0.4468, 0.7131], ["O", 0.8414, 0.2141, 0.1629], ["La", 0.7899, 0.0234, 0.0415], ["La", 0.6054, 0.8597, 0.2357], ["O", 0.4395, 0.447, 0.4395], ["O", 0.3497, 0.8573, 0.5139], ["O", 0.1469, 0.6687, 0.9998], ["O", 0.0567, 0.1759, 0.7791], ["La", 0.945, 0.6897, 0.0821], ["La", 0.9705, 0.389, 0.2382], ["O", 0.8299, 0.842, 0.9585], ["O", 0.0939, 0.2762, 0.1149], ["La", 0.317, 0.7776, 0.9256], ["O", 0.598, 0.4497, 0.1812], ["La", 0.7776, 0.5092, 0.8074], ["O", 0.2211, 0.005, 0.6828], ["La", 0.8892, 0.8241, 0.7733], ["La", 0.2495, 0.8797, 0.2117], ["O", 0.2521, 0.9492, 0.0233], ["La", 0.0412, 0.0917, 0.1904], ["O", 0.4397, 0.9664, 0.2102], ["La", 0.9032, 0.8877, 0.3727], ["La", 0.4288, 0.113, 0.3382], ["O", 0.0608, 0.5649, 0.2037], ["O", 0.3652, 0.3819, 0.6681], ["La", 0.2811, 0.3099, 0.053], ["O", 0.4461, 0.57, 0.2473], ["O", 0.7866, 0.8652, 0.5489], ["O", 0.7906, 0.1557, 0.5597], ["O", 0.0663, 0.8397, 0.4911], ["O", 0.6394, 0.1596, 0.9645], ["La", 0.4175, 0.9959, 0.648], ["O", 0.9717, 0.0922, 0.3788], ["O", 0.8801, 0.6982, 0.3095], ["O", 0.2431, 0.7043, 0.3059], ["La", 0.2527, 0.5774, 0.1518], ["La", 0.5244, 0.3059, 0.566], ["Hf", 0.6486, 0.7424, 0.5799], ["O", 0.813, 0.3304, 0.9017], ["O", 0.3563, 0.1621, 0.5215], ["O", 0.0855, 0.8199, 0.786], ["O", 0.2213, 0.0621, 0.3053], ["La", 0.4088, 0.6571, 0.4314]]}, "run_times": ["r²SCAN and HSE06 on the channel's crystal in our DFT code (8 atoms): 322 s on 16 vCPUs (Intel Xeon).", "melt, quench and vibrations of the glass with PET-MAD, 6 runs (92 atoms): 702 to 2,034 s each on 4 vCPUs (AMD EPYC, Intel Xeon).", "r²SCAN relaxation of the glass in our DFT code, 6 runs (92 atoms): 170 to 773 s each on 16 vCPUs (AMD EPYC, Intel Xeon).", "levels of the glass in our DFT code, once with HSE06 and twice with dielectric-dependent PBE0, 6 runs (92 atoms): 469 to 843 s each on 16 vCPUs (AMD EPYC, Intel Xeon).", "melt and quench of the insulator on the channel with PET-MAD, 10 runs (225 atoms): 493 to 1,191 s each on 16 vCPUs (AMD EPYC, Intel Xeon).", "r²SCAN relaxation of the stack in our DFT code, 10 runs (225 atoms): 322 to 785 s each on 16 vCPUs (AMD EPYC, Intel Xeon)."]}